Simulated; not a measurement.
{"material": "amorphous Zr₂Al₂O₇", "nominal_atomic_percent": {"Al": 18.18, "O": 63.64, "Zr": 18.18}, "how_its_cells_were_made": "The learned potential PET-MAD-S 1.6 cooled 6 melts of about 99 atoms (starting temperature 3500 to 3900 K) at 78 to 86 K/ps, with its pressure corrected to DFT's, to 45% of their starting temperature, and then to 300 K in a few ps. VASP, in r²SCAN+rVV10 without spin, then relaxed each glass's atoms and volume at 0 K. Springs kept the hot anions from pairing. So fast a quench leaves more disorder than a real glass has, and the composition may really crystallise or unmix.", "cell": "Number 2 of 6. One cell's values scatter about the glass's.", "atoms_in_the_cell": {"Al": 18, "O": 63, "Zr": 18}, "structure": {"method": "A learned potential's quench, last relaxed in r²SCAN+rVV10 by our DFT code.", "cubic_cell_side_angstrom": 10.518, "positions_angstrom": {"Al": [[9.99, 1.82, 8.11], [2.86, 10.3, 10.02], [2.36, 5.46, 0.84], [7.62, 7.16, 0.35], [6.96, 4.14, 0.63], [6.03, 8.18, 3.03], [1.31, 5.19, 3.93], [6.33, 10.16, 0.63], [4.45, 3.15, 6.36], [1.63, 2.54, 2.29], [2.13, 7.52, 6.03], [4.61, 7.91, 10.41], [9.17, 5.61, 4.92], [9.43, 10.33, 4.9], [2.53, 2.11, 7.98], [7.41, 7.85, 5.72], [1.23, 9.76, 7.79], [3.1, 7.36, 2.73]], "O": [[9.3, 6.4, 0.84], [7.26, 0.29, 9.66], [5.09, 0.97, 0.73], [7.42, 7.53, 2.13], [4.76, 4.04, 4.71], [4.46, 2.5, 8.19], [0.3, 0.87, 5.18], [10.01, 3.07, 6.88], [4.74, 7.02, 3.43], [1.82, 3.83, 8.19], [6.4, 8.86, 4.61], [2.38, 8.8, 3.47], [10.26, 5.85, 3.38], [8.59, 7.9, 9.54], [6.09, 10.47, 7.22], [2.33, 5.74, 2.56], [1.24, 3.92, 1.08], [0.16, 1.47, 2.06], [3.36, 2.5, 1.83], [9.0, 6.06, 6.69], [9.37, 5.08, 8.93], [9.86, 2.42, 9.74], [4.38, 9.53, 9.64], [8.46, 1.1, 7.65], [0.24, 4.84, 5.43], [1.27, 6.09, 10.05], [6.01, 2.25, 6.04], [8.37, 4.04, 4.48], [4.36, 0.1, 4.72], [0.64, 8.01, 1.58], [1.02, 1.03, 7.8], [5.91, 1.55, 3.41], [6.25, 2.95, 10.05], [2.69, 10.26, 1.21], [9.88, 9.37, 3.51], [3.15, 10.23, 7.38], [8.4, 9.43, 6.03], [6.85, 7.99, 7.51], [5.27, 9.43, 2.09], [2.93, 2.18, 6.17], [6.3, 8.34, 0.04], [1.79, 9.07, 9.34], [4.13, 4.85, 6.99], [3.46, 7.21, 0.97], [7.1, 3.92, 7.74], [1.33, 9.07, 6.11], [7.7, 0.17, 1.65], [8.47, 7.15, 4.49], [2.73, 1.5, 9.68], [8.35, 1.24, 4.61], [8.53, 3.48, 1.15], [4.41, 7.11, 8.83], [1.12, 3.4, 3.74], [3.89, 7.75, 6.29], [2.42, 6.24, 4.9], [6.46, 6.23, 5.88], [10.11, 9.27, 8.25], [10.22, 9.99, 0.45], [2.23, 0.96, 3.41], [6.1, 4.21, 2.13], [3.6, 4.67, 10.32], [6.97, 5.64, 10.17], [1.58, 6.55, 7.44]], "Zr": [[7.49, 5.76, 8.02], [9.11, 1.14, 0.78], [10.02, 2.74, 4.9], [4.6, 6.02, 5.25], [9.42, 7.49, 2.69], [4.14, 0.6, 2.58], [6.47, 3.38, 3.84], [2.46, 0.32, 5.36], [0.21, 4.95, 7.45], [6.43, 0.4, 5.14], [6.62, 2.0, 8.19], [1.02, 9.94, 2.29], [8.12, 9.55, 8.19], [4.73, 8.98, 7.68], [4.25, 2.64, 10.5], [10.02, 4.45, 0.23], [0.09, 8.05, 10.09], [3.1, 5.57, 8.55]]}}, "density": {"method": "The volume that VASP's r²SCAN+rVV10 gave after the learned potential's quench.", "known_error": "It was 4% from the measured density (root mean square) in 45 oxide glasses and dense films.", "g_per_cm3": 4.48}, "thermal_conductivity": {"method": "Calculated by the harmonic theory of Allen and Feldman, in r²SCAN+rVV10 without spin, by our plane-wave PAW DFT code. That relaxed the cell's atoms again at its volume, to 0.003 eV/Å, and found its force constants by perturbation theory, at 500 eV and Γ. They were interpolated to 4×4×4 wavevectors, with the long-ranged forces of the Born charges. A mode's diffusivity sums its couplings to the others by the heat flux, and we gave that sum's delta function a Gaussian's standard deviation of 1.3 meV, which is four spacings of the lower half of the modes. The modes have Bose–Einstein statistics, and the structure is frozen at every temperature. Anharmonicity, the long free paths of sound waves, any electrons' heat and a film's interfaces are left out.", "known_error": "It usually reads low, and it failed its check on films. For about 55 bulk oxide glasses at room temperature, it gave a median 0.8 of the measured value, and 0.65 to 1.1 for eight in ten. About a quarter of those were measured as diffusivities, which we multiplied by our own heat capacities. For 19 oxide and nitride films the median was 0.8 too, but that range was 0.5 to 1.6, and it predicted the changes between one laboratory's films no better than assuming none. In–Zn and In–Ga–Zn oxides read 0.45 to 0.75, and no oxide of Hf or Zr could be checked. Other temperatures are nearly unchecked, and the cold values can be much lower still, as Si₃N₄'s was at 100 K.", "at_300_k_w_per_m_k": 1.09, "along_x_y_and_z_at_300_k_w_per_m_k": [1.05, 1.13, 1.08], "by_temperature_w_per_m_k": {"100 K": 0.469, "150 K": 0.696, "200 K": 0.868, "250 K": 0.994, "300 K": 1.09, "400 K": 1.2, "500 K": 1.27, "600 K": 1.31}}, "dielectric_response": {"method": "Perturbation theory in r²SCAN+rVV10 by our DFT code, on a shifted 2×2×2 mesh, with the ions' part from the harmonic modes at Γ. One soft mode can dominate that part in a cell.", "known_error": "These weren't themselves checked against measurements. In 356 oxide cells both constants were a median 2% above those of a method in VASP, whose static constant erred by about 25% against measured oxides. That one was 1.6 to 1.8 times too high for five of nine films with much La or Zr, and only 0.4 to 0.6 of the four highest measured constants, those of Nb₂O₅, SrTa₂O₆, LaLuO₃ and a bismuth borate.", "electronic_dielectric_constant": 3.81, "static_dielectric_constant": 15.1, "mean_born_charges_e": {"Al": 2.98, "O": -2.24, "Zr": 4.85}}, "run_times": ["r²SCAN+rVV10 relaxation, perturbation theory with a field and Allen–Feldman sums in our DFT code (99 atoms): 395 s on 16 vCPUs (AMD EPYC)."]}